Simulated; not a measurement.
{"formula": "NbCoRhIr", "space_group": "Pmmm", "property": "Mössbauer parameters", "of": {"nucleus": "193Ir"}, "method": {"name": "r²SCAN", "program": "dft", "known_error": "These runs use the DFT code's usual PAW data, as the ground state did."}, "notes": ["The hyperfine field rests on the calculated magnetic order, leaves out its orbital and dipolar parts, which can be as large, and isn't given as a value. It has hardly been tested at this nucleus, and may be several times off.", "Spin–orbit coupling is left out, which can move the gradients at and beside Ir. In our tests it moved some heavy elements' by next to nothing, and Bi's in Bi₂Se₃ by over half.", "The gradients are those of the magnetic state, whose order, uneven filling of the orbitals or slight distortion can give a site a gradient or an asymmetry that the structure's symmetry forbids.", "The remaining notes are on the crystal's structure and ground state.", "r²SCAN puts the magnetic metals Cr, Fe and Co too low in energy beside many of their compounds, so one that has been made can seem unstable, most of all where that element is among its competing phases.", "r²SCAN can give a metal moments that are too large, or that the real one lacks, and can choose the wrong order."], "structure": {"cell": {"a": 3.721, "b": 3.905, "c": 3.855}, "sites": [["Nb", "1a", 0, 0, 0], ["Co", "1g", 0, 0.5, 0.5], ["Rh", "1d", 0.5, 0, 0.5], ["Ir", "1f", 0.5, 0.5, 0]], "relaxed_in": "r²SCAN", "starting_structure": "a calculated one from the Alexandria database"}, "values": {"sites": {"Ir": {"isomer_shift_mm_per_s": 1.14, "quadrupole_splitting_mm_per_s": 1.81, "Vzz_1e21_V_per_m2": 11.5, "asymmetry": 0.33, "Vzz_axis": "along a", "contact_hyperfine_field_T": null}}}, "ground_state": {"method": "r²SCAN", "program": "dft", "energy_above_hull_meV_per_atom": 22, "magnetic_order": "antiferromagnetic"}, "notes_on_the_results": {"notes": ["The parameters are for atoms at rest. Velocities are for the γ ray of 73 keV. The splitting has the sign of eQVzz, for the ground level's tabulated quadrupole moment Q of +751 mb (Stone, IAEA, INDC(NDS)-0833, 2021).", "At Ir the calculation gives a contact hyperfine field of zero.", "By Löwdin's projections in the DFT code, Ir's d orbitals hold 7.96 electrons, and dxy + dx²−y² − (dxz + dyz)/2 − dz² is +0.02, with z along the axis of Vzz. These counts move charge from anions to cations, so they compare only between sites with like neighbours, and to about 0.03 electron. A positive imbalance makes Vzz more positive, but uneven p orbitals, which aren't counted, often outweigh it.", "The isomer shift is against Ir metal, from the density at the nucleus by a straight line that is fitted to the measured shifts of 7 sites. So few sites make the known error itself unsure, and five of them are complex ions, which we calculated in salts of our own choice."]}, "run_times": {"this_property": ["r²SCAN single point with electric field gradients (8 atoms, 3,564 k-points, spin-polarised): 2.7 min on 16 vCPUs (Intel Xeon).", "r²SCAN single point with electric field gradients on a coarser k-mesh as a check (8 atoms, 1,728 k-points, spin-polarised): 3.3 min on 16 vCPUs (Intel Xeon).", "r²SCAN single point (8 atoms, 800 k-points, spin-polarised): 56 s on 16 vCPUs (AMD EPYC).", "Together these used 1.9 vCPU-hours."]}}